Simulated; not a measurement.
{"formula": "La2ZrCo9", "space_group": "R-3m", "property": "electric field gradients and quadrupole couplings", "method": {"name": "r²SCAN", "program": "dft", "known_error": "In our tests on 74 crystals, none a known magnet or with a U, 83 quadrupole couplings lay typically 10% from the measured ones, but small ones can be far off, and in four salts with nearly degenerate d orbitals Fe's Mössbauer splittings were mostly 1.6 to 3 times too large."}, "notes": ["The gradients are for atoms at rest. Vzz is the tensor's principal value of largest size. A coupling is the size of eQVzz/h, for the isotope's tabulated quadrupole moment Q (Stone, IAEA, INDC(NDS)-0833, 2021). A site's number counts its element's sites in the structure's order.", "The gradients are those of the magnetic state, whose order, uneven filling of the orbitals or slight distortion can give a site a gradient or an asymmetry that the structure's symmetry forbids. Where it makes a site's atoms differ, the largest is given. An NQR line leaves out the hyperfine field of that order, which would split it.", "The remaining notes are on the crystal's structure and ground state.", "r²SCAN puts the magnetic metals Cr, Fe and Co too low in energy beside many of their compounds, so one that has been made can seem unstable, most of all where that element is among its competing phases.", "r²SCAN can give a metal moments that are too large, or that the real one lacks, and can choose the wrong order."], "caution": "Some of these results are doubtful; see the notes after them.", "values": {"sites": {"La": {"Vzz_1e21_V_per_m2": -10.9, "asymmetry": 0.0, "isotope": "139La", "quadrupole_coupling_size_MHz": 54.2, "highest_NQR_line_MHz": 11.6}, "Zr": {"Vzz_1e21_V_per_m2": 7.78, "asymmetry": 0.0, "isotope": "91Zr", "quadrupole_coupling_size_MHz": 33.1, "highest_NQR_line_MHz": 9.93}, "Co1": {"Vzz_1e21_V_per_m2": -2.64, "asymmetry": 0.0, "Vzz_axis": "along c", "isotope": "59Co", "quadrupole_coupling_size_MHz": 26.8, "highest_NQR_line_MHz": 5.75}, "Co2": {"Vzz_1e21_V_per_m2": -5.98, "asymmetry": 0.0, "Vzz_axis": "along c", "isotope": "59Co", "quadrupole_coupling_size_MHz": 60.7, "highest_NQR_line_MHz": 13.0}, "Co3": {"Vzz_1e21_V_per_m2": 4.17, "asymmetry": 0.18, "Vzz_axis": "at right angles to c", "isotope": "59Co", "quadrupole_coupling_size_MHz": 42.3, "highest_NQR_line_MHz": 9.04}}}, "structure": {"cell": {"a": 4.854, "c": 26.21}, "sites": [["La", "6c", 0, 0, 0.1393], ["Zr", "3a", 0, 0, 0], ["Co", "3b", 0, 0, 0.5], ["Co", "6c", 0, 0, 0.3289], ["Co", "18h", 0.1624, 0.8376, 0.4088]], "relaxed_in": "r²SCAN", "starting_structure": "a calculated one from the Alexandria database"}, "ground_state": {"method": "r²SCAN", "program": "dft", "energy_above_hull_meV_per_atom": 139, "magnetic_order": "ferrimagnetic"}, "notes_on_the_results": {"notes": ["By Löwdin's projections, Co1's d orbitals hold 7.86 electrons, and dxy + dx²−y² − (dxz + dyz)/2 − dz² is +0.23, with z along the axis of Vzz; Co2's d orbitals hold 7.79 electrons, and dxy + dx²−y² − (dxz + dyz)/2 − dz² is −0.03, with z along the axis of Vzz; Co3's d orbitals hold 7.77 electrons, and dxy + dx²−y² − (dxz + dyz)/2 − dz² is −0.03, with z along the axis of Vzz. These counts move charge from anions to cations, so they compare only between sites with like neighbours, and to about 0.03 electron. A positive imbalance makes Vzz more positive, but uneven p orbitals, which aren't counted, often outweigh it.", "At La and Zr, a coarser mesh of k-points may change the gradient by up to a quarter, or by 0.04 × 10²¹ V/m² where it is small."]}, "run_times": {"this_property": ["r²SCAN single point with electric field gradients, 2 runs (12 atoms, spin-polarised): 26 s (500 k-points) and 1.8 min (1,323 k-points) on 16 vCPUs.", "r²SCAN single point (12 atoms, 512 k-points, spin-polarised): 76 s on 16 vCPUs (Intel Xeon).", "Together these used 55 vCPU-minutes."]}}